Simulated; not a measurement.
{"formula": "TiTa3Co2", "space_group": "Fmm2", "property": "Bader charges", "method": {"name": "r²SCAN, with Bader's analysis of the density", "program": "our DFT code", "known_error": "In our tests on over 100 crystals, our DFT code's and VASP's mean charges of an element differed by 0.01 e in the median, and by about 0.3 e at most, in perchlorates, where our DFT code's match a calculation with all the electrons."}, "notes": ["A Bader charge is not an oxidation state: in a salt it's usually smaller, and in an alloy it also counts how the atoms share the space.", "Our own script averages the atoms' charges, and gives any maximum of the density on a bond between two like atoms of a non-metal or metalloid to those atoms.", "Electrons between the atoms, as in an electride, count as an atom's unless the density has a maximum there.", "The values leave out spin–orbit coupling.", "The remaining notes are on the crystal's structure and ground state.", "r²SCAN puts the magnetic metals Cr, Fe and Co too low in energy beside many of their compounds, so one that has been made can seem unstable, most of all where that element is among its competing phases."], "values": {"mean_charges_e": {"Ti": 1.26, "Ta": 0.49, "Co": -1.36}, "mean_basin_volumes_Å3": {"Ti": 10.4, "Ta": 16.8, "Co": 14.8}}, "structure": {"cell": {"a": 4.991, "b": 8.497, "c": 8.535}, "sites": [["Ti", "4a", 0, 0, 0], ["Ta", "4a", 0, 0, 0.3251], ["Ta", "8c", 0, 0.1618, 0.6637], ["Co", "8b", 0.25, 0.25, 0.4149]], "relaxed_in": "r²SCAN", "starting_structure": "a calculated one, made by putting other elements into a structure from the Materials Project or the Crystallography Open Database and relaxing it with the learned potential PET-OMat"}, "ground_state": {"method": "r²SCAN", "program": "our DFT code", "energy_above_hull_meV_per_atom": 59, "magnetic_order": "none"}, "run_times": {"this_property": ["Our DFT code, r²SCAN single point with Bader charges (6 atoms, 10×10×10 k-mesh): 49 s on 4 vCPUs (AMD EPYC)."]}}